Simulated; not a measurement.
{"material": "amorphous Dy₂Zn₂O₅ on GaN", "family": "amorphous insulators on GaN and silicon carbide", "design": {"channel": "GaN", "host": "Zn", "guest": "Dy", "share": 0.5, "nitrogen": 0}, "what": "one periodic stack of amorphous Dy₂Zn₂O₅ and GaN(0001), with two interfaces", "formula": "Dy26Ga120Zn26H18N120O74", "method": "Quenched from the melt with the learned potential PET-MAD, and partly relaxed in r²SCAN (our DFT code) with the channel's inner planes held. The barriers use this stack's line-up, HSE06 edges for the channel, and dielectric-dependent PBE0 edges for the vibrating glass. The channel is two mirrored halves, whose backs are capped with hydrogen and face each other across a gap.", "check_against_measurements": {"summary": "Barriers for holes were compared with 18 photoemission values from three groups, mostly of simple oxides on GaN. A change of insulator within one group's values was 0.63 eV off, against 1.03 eV for predicting no change, but among the metal oxides alone it was hardly better than predicting no change. Barriers for electrons failed the same check (1.6 eV off, no better than no change), and oxynitrides, the interface's own dipole and the other properties are unchecked.", "properties": {"barrier for holes": {"bar": "missed, with an error in a change of 0.63 eV, where 0.5 was allowed and predicting no change gives 1.03", "least_change_taken_as_resolved": "0.65 eV"}}, "failed": {"barrier for electrons": "an error in a change of 1.63 eV, against a bar of 0.50 and 1.60 for predicting no change"}}, "known_limit": "Against 12 measured cases on GaN and SiC, ten of this method's conduction edges were within about 0.8 eV, as often high as low. MgO's was about 3 eV too low, and that of an oxide of Al and Ti 1.5 eV too high. So a change in the barrier for electrons between insulators was no better than predicting none. Where our DFT code holds a lanthanide's 4f shell in the core, it uses pslibrary's PAW files with an added f projector. That projector was set by agreement with VASP, so a repeat in VASP isn't wholly independent.", "caveats": ["The learned potential treated Dy as Y. DFT has Dy with its 4f shell in the core, so the edges leave out any 4f levels.", "By our own rule, a cell is partly crystallised if its cations' strongest Bragg peak is over half a perfect crystal's. Glassy ones have 0.15 to 0.4 of it, and some lie between.", "The hybrid's gaps of these glasses can miss those of real films by about 2 eV either way. Silica's is 9.9 eV against a measured 8.9 (Afanas'ev and Stesmans, 2000), and MgO's barriers on GaN are 2.3 eV for holes and 0.1 for electrons, against a measured 1.2 and 2.8 (Supardan and colleagues, 2019)."], "against_photoemission": "This very pair wasn't compared. In the check's ZnO on GaN, the barrier for holes is 0.71 eV below one group's measured value. This design may miss by another amount.", "quench_ps": 14.1, "partly_crystallised": false, "strongest_bragg_peak_of_the_cations": 0.222, "barriers_ev": {"electrons": 0.012, "holes": 1.194}, "r2scan_gap_at_one_k_point_ev": 2.28, "largest_force_left_ev_angstrom": 0.162, "structure_from_learned_potential": {"lattice_angstrom": [[9.567, 5.524, 0.0], [-9.567, 5.524, 0.0], [0.0, 0.0, 47.302]], "sites_fractional": [["Ga", 0.0015, 0.5038, 0.5952], ["Ga", 0.165, 0.8311, 0.5932], ["Ga", 0.9996, 0.9999, 0.5931], ["Ga", 0.1635, 0.3359, 0.5924], ["Ga", 0.331, 0.6677, 0.5914], ["Ga", 0.3358, 0.1701, 0.592], ["Ga", 0.4964, 0.5007, 0.5933], ["Ga", 0.6633, 0.8327, 0.5956], ["Ga", 0.4973, 0.998, 0.5923], ["Ga", 0.6667, 0.3358, 0.5916], ["Ga", 0.8328, 0.6684, 0.5937], ["Ga", 0.8334, 0.1655, 0.5937], ["N", 0.1632, 0.6661, 0.579], ["N", 0.3307, 0.0002, 0.5794], ["N", 0.1662, 0.1683, 0.58], ["N", 0.3311, 0.5, 0.579], ["N", 0.501, 0.8336, 0.5793], ["N", 0.5001, 0.3357, 0.5789], ["N", 0.6651, 0.6678, 0.5805], ["N", 0.8313, 0.9977, 0.5804], ["N", 0.6663, 0.1667, 0.5799], ["N", 0.8354, 0.5029, 0.5802], ["N", 0.9985, 0.8338, 0.5795], ["N", 0.9971, 0.3358, 0.5798], ["Ga", 0.1655, 0.6661, 0.5382], ["Ga", 0.3328, 0.9997, 0.5382], ["Ga", 0.1664, 0.1667, 0.5384], ["Ga", 0.3333, 0.4999, 0.5381], ["Ga", 0.5009, 0.8334, 0.5383], ["Ga", 0.5001, 0.3339, 0.5379], ["Ga", 0.6667, 0.6672, 0.539], ["Ga", 0.8326, 0.9993, 0.5389], ["Ga", 0.6669, 0.1665, 0.5385], ["Ga", 0.8345, 0.5009, 0.5387], ["Ga", 0.9997, 0.8333, 0.5384], ["Ga", 0.9994, 0.3341, 0.5386], ["N", 0.0, 0.5, 0.5247], ["N", 0.1667, 0.8333, 0.5247], ["N", 0.0, 0.0, 0.5247], ["N", 0.1667, 0.3333, 0.5247], ["N", 0.3333, 0.6667, 0.5247], ["N", 0.3333, 0.1667, 0.5247], ["N", 0.5, 0.5, 0.5247], ["N", 0.6667, 0.8333, 0.5247], ["N", 0.5, 0.0, 0.5247], ["N", 0.6667, 0.3333, 0.5247], ["N", 0.8333, 0.6667, 0.5247], ["N", 0.8333, 0.1667, 0.5247], ["Ga", 0.0, 0.5, 0.4833], ["Ga", 0.1667, 0.8333, 0.4833], ["Ga", 0.0, 0.0, 0.4833], ["Ga", 0.1667, 0.3333, 0.4833], ["Ga", 0.3333, 0.6667, 0.4833], ["Ga", 0.3333, 0.1667, 0.4833], ["Ga", 0.5, 0.5, 0.4833], ["Ga", 0.6667, 0.8333, 0.4833], ["Ga", 0.5, 0.0, 0.4833], ["Ga", 0.6667, 0.3333, 0.4833], ["Ga", 0.8333, 0.6667, 0.4833], ["Ga", 0.8333, 0.1667, 0.4833], ["N", 0.1667, 0.6667, 0.4698], ["N", 0.3333, 1.0, 0.4698], ["N", 0.1667, 0.1667, 0.4698], ["N", 0.3333, 0.5, 0.4698], ["N", 0.5, 0.8333, 0.4698], ["N", 0.5, 0.3333, 0.4698], ["N", 0.6667, 0.6667, 0.4698], ["N", 0.8333, 1.0, 0.4698], ["N", 0.6667, 0.1667, 0.4698], ["N", 0.8333, 0.5, 0.4698], ["N", 0.0, 0.8333, 0.4698], ["N", 1.0, 0.3333, 0.4698], ["Ga", 0.1667, 0.6667, 0.4284], ["Ga", 0.3333, 1.0, 0.4284], ["Ga", 0.1667, 0.1667, 0.4284], ["Ga", 0.3333, 0.5, 0.4284], ["Ga", 0.5, 0.8333, 0.4284], ["Ga", 0.5, 0.3333, 0.4284], ["Ga", 0.6667, 0.6667, 0.4284], ["Ga", 0.8333, 1.0, 0.4284], ["Ga", 0.6667, 0.1667, 0.4284], ["Ga", 0.8333, 0.5, 0.4284], ["Ga", 0.0, 0.8333, 0.4284], ["Ga", 1.0, 0.3333, 0.4284], ["N", 0.0, 0.5, 0.4149], ["N", 0.1667, 0.8333, 0.4149], ["N", 0.0, 0.0, 0.4149], ["N", 0.1667, 0.3333, 0.4149], ["N", 0.3333, 0.6667, 0.4149], ["N", 0.3333, 0.1667, 0.4149], ["N", 0.5, 0.5, 0.4149], ["N", 0.6667, 0.8333, 0.4149], ["N", 0.5, 0.0, 0.4149], ["N", 0.6667, 0.3333, 0.4149], ["N", 0.8333, 0.6667, 0.4149], ["N", 0.8333, 0.1667, 0.4149], ["Ga", 0.0, 0.5, 0.3735], ["Ga", 0.1667, 0.8333, 0.3735], ["Ga", 0.0, 0.0, 0.3735], ["Ga", 0.1667, 0.3333, 0.3735], ["Ga", 0.3333, 0.6667, 0.3735], ["Ga", 0.3333, 0.1667, 0.3735], ["Ga", 0.5, 0.5, 0.3735], ["Ga", 0.6667, 0.8333, 0.3735], ["Ga", 0.5, 0.0, 0.3735], ["Ga", 0.6667, 0.3333, 0.3735], ["Ga", 0.8333, 0.6667, 0.3735], ["Ga", 0.8333, 0.1667, 0.3735], ["N", 0.1667, 0.6667, 0.36], ["N", 0.3333, 1.0, 0.36], ["N", 0.1667, 0.1667, 0.36], ["N", 0.3333, 0.5, 0.36], ["N", 0.5, 0.8333, 0.36], ["N", 0.5, 0.3333, 0.36], ["N", 0.6667, 0.6667, 0.36], ["N", 0.8333, 1.0, 0.36], ["N", 0.6667, 0.1667, 0.36], ["N", 0.8333, 0.5, 0.36], ["N", 0.0, 0.8333, 0.36], ["N", 1.0, 0.3333, 0.36], ["H", 0.3333, 1.0, 0.3384], ["H", 0.1667, 0.1667, 0.3384], ["H", 0.3333, 0.5, 0.3384], ["H", 0.5, 0.8333, 0.3384], ["H", 0.6667, 0.6667, 0.3384], ["H", 0.6667, 0.1667, 0.3384], ["H", 0.8333, 0.5, 0.3384], ["H", 0.0, 0.8333, 0.3384], ["H", 1.0, 0.3333, 0.3384], ["Ga", 0.0008, 0.5007, 0.0013], ["Ga", 0.1719, 0.8367, 0.0004], ["Ga", 0.9997, 0.0013, 0.0008], ["Ga", 0.1704, 0.3369, 0.9988], ["Ga", 0.3337, 0.6681, 0.9992], ["Ga", 0.3387, 0.1721, 0.0004], ["Ga", 0.5044, 0.5033, 0.0001], ["Ga", 0.6659, 0.8369, 0.9998], ["Ga", 0.5061, 0.0075, 0.9983], ["Ga", 0.6719, 0.3387, 0.9989], ["Ga", 0.835, 0.671, 0.0016], ["Ga", 0.837, 0.1678, 0.0004], ["N", 0.1683, 0.6689, 0.0136], ["N", 0.3382, 0.0032, 0.0131], ["N", 0.1689, 0.1693, 0.013], ["N", 0.3365, 0.5032, 0.0132], ["N", 0.4994, 0.838, 0.0127], ["N", 0.5046, 0.337, 0.0137], ["N", 0.6687, 0.6717, 0.0139], ["N", 0.8342, 0.001, 0.0143], ["N", 0.67, 0.1709, 0.0129], ["N", 0.8347, 0.5037, 0.014], ["N", 0.0048, 0.8358, 0.0139], ["N", 0.0033, 0.3348, 0.0138], ["Ga", 0.1673, 0.6671, 0.0548], ["Ga", 0.3345, 0.0004, 0.0545], ["Ga", 0.1671, 0.1675, 0.0545], ["Ga", 0.3336, 0.5004, 0.0544], ["Ga", 0.4999, 0.8342, 0.0542], ["Ga", 0.501, 0.334, 0.0547], ["Ga", 0.6665, 0.6674, 0.0549], ["Ga", 0.8333, 0.9999, 0.055], ["Ga", 0.6668, 0.1671, 0.0544], ["Ga", 0.833, 0.4999, 0.055], ["Ga", 0.0009, 0.8336, 0.0551], ["Ga", 0.0007, 0.3332, 0.0548], ["N", 0.0, 0.5, 0.0684], ["N", 0.1667, 0.8333, 0.0684], ["N", 0.0, 0.0, 0.0684], ["N", 0.1667, 0.3333, 0.0684], ["N", 0.3333, 0.6667, 0.0684], ["N", 0.3333, 0.1667, 0.0684], ["N", 0.5, 0.5, 0.0684], ["N", 0.6667, 0.8333, 0.0684], ["N", 0.5, 0.0, 0.0684], ["N", 0.6667, 0.3333, 0.0684], ["N", 0.8333, 0.6667, 0.0684], ["N", 0.8333, 0.1667, 0.0684], ["Ga", 0.0, 0.5, 0.1098], ["Ga", 0.1667, 0.8333, 0.1098], ["Ga", 0.0, 0.0, 0.1098], ["Ga", 0.1667, 0.3333, 0.1098], ["Ga", 0.3333, 0.6667, 0.1098], ["Ga", 0.3333, 0.1667, 0.1098], ["Ga", 0.5, 0.5, 0.1098], ["Ga", 0.6667, 0.8333, 0.1098], ["Ga", 0.5, 0.0, 0.1098], ["Ga", 0.6667, 0.3333, 0.1098], ["Ga", 0.8333, 0.6667, 0.1098], ["Ga", 0.8333, 0.1667, 0.1098], ["N", 0.1667, 0.6667, 0.1233], ["N", 0.3333, 1.0, 0.1233], ["N", 0.1667, 0.1667, 0.1233], ["N", 0.3333, 0.5, 0.1233], ["N", 0.5, 0.8333, 0.1233], ["N", 0.5, 0.3333, 0.1233], ["N", 0.6667, 0.6667, 0.1233], ["N", 0.8333, 1.0, 0.1233], ["N", 0.6667, 0.1667, 0.1233], ["N", 0.8333, 0.5, 0.1233], ["N", 0.0, 0.8333, 0.1233], ["N", 1.0, 0.3333, 0.1233], ["Ga", 0.1667, 0.6667, 0.1647], ["Ga", 0.3333, 1.0, 0.1647], ["Ga", 0.1667, 0.1667, 0.1647], ["Ga", 0.3333, 0.5, 0.1647], ["Ga", 0.5, 0.8333, 0.1647], ["Ga", 0.5, 0.3333, 0.1647], ["Ga", 0.6667, 0.6667, 0.1647], ["Ga", 0.8333, 1.0, 0.1647], ["Ga", 0.6667, 0.1667, 0.1647], ["Ga", 0.8333, 0.5, 0.1647], ["Ga", 0.0, 0.8333, 0.1647], ["Ga", 1.0, 0.3333, 0.1647], ["N", 0.0, 0.5, 0.1783], ["N", 0.1667, 0.8333, 0.1783], ["N", 0.0, 0.0, 0.1783], ["N", 0.1667, 0.3333, 0.1783], ["N", 0.3333, 0.6667, 0.1783], ["N", 0.3333, 0.1667, 0.1783], ["N", 0.5, 0.5, 0.1783], ["N", 0.6667, 0.8333, 0.1783], ["N", 0.5, 0.0, 0.1783], ["N", 0.6667, 0.3333, 0.1783], ["N", 0.8333, 0.6667, 0.1783], ["N", 0.8333, 0.1667, 0.1783], ["Ga", 0.0, 0.5, 0.2196], ["Ga", 0.1667, 0.8333, 0.2196], ["Ga", 0.0, 0.0, 0.2196], ["Ga", 0.1667, 0.3333, 0.2196], ["Ga", 0.3333, 0.6667, 0.2196], ["Ga", 0.3333, 0.1667, 0.2196], ["Ga", 0.5, 0.5, 0.2196], ["Ga", 0.6667, 0.8333, 0.2196], ["Ga", 0.5, 0.0, 0.2196], ["Ga", 0.6667, 0.3333, 0.2196], ["Ga", 0.8333, 0.6667, 0.2196], ["Ga", 0.8333, 0.1667, 0.2196], ["N", 0.1667, 0.6667, 0.2332], ["N", 0.3333, 1.0, 0.2332], ["N", 0.1667, 0.1667, 0.2332], ["N", 0.3333, 0.5, 0.2332], ["N", 0.5, 0.8333, 0.2332], ["N", 0.5, 0.3333, 0.2332], ["N", 0.6667, 0.6667, 0.2332], ["N", 0.8333, 1.0, 0.2332], ["N", 0.6667, 0.1667, 0.2332], ["N", 0.8333, 0.5, 0.2332], ["N", 0.0, 0.8333, 0.2332], ["N", 1.0, 0.3333, 0.2332], ["H", 0.3333, 1.0, 0.2547], ["H", 0.1667, 0.1667, 0.2547], ["H", 0.3333, 0.5, 0.2547], ["H", 0.5, 0.8333, 0.2547], ["H", 0.6667, 0.6667, 0.2547], ["H", 0.6667, 0.1667, 0.2547], ["H", 0.8333, 0.5, 0.2547], ["H", 0.0, 0.8333, 0.2547], ["H", 1.0, 0.3333, 0.2547], ["O", 0.3918, 0.8288, 0.9039], ["Zn", 0.0026, 0.1602, 0.6517], ["O", 0.5783, 0.2805, 0.8042], ["O", 0.1122, 0.0054, 0.7352], ["Dy", 0.6552, 0.4971, 0.6578], ["Dy", 0.0571, 0.2528, 0.7151], ["Zn", 0.6802, 0.6148, 0.774], ["O", 0.991, 0.4984, 0.9626], ["Dy", 0.7395, 0.9375, 0.8258], ["O", 0.7546, 0.2693, 0.7423], ["O", 0.1592, 0.3398, 0.6318], ["Zn", 0.593, 0.12, 0.818], ["O", 0.0514, 0.8413, 0.9036], ["Zn", 0.1039, 0.2387, 0.8344], ["O", 0.8292, 0.6711, 0.6332], ["O", 0.5591, 0.7671, 0.8495], ["Zn", 0.8265, 0.8446, 0.6499], ["Dy", 0.2325, 0.8931, 0.7273], ["Dy", 0.0701, 0.0542, 0.7778], ["Zn", 0.2227, 0.8268, 0.8072], ["O", 0.047, 0.4006, 0.7508], ["O", 0.6704, 0.8557, 0.9613], ["O", 0.6756, 0.3505, 0.9598], ["O", 0.3704, 0.5299, 0.9039], ["O", 0.342, 0.5946, 0.6822], ["O", 0.1067, 0.3877, 0.857], ["O", 0.0986, 0.6793, 0.7094], ["O", 0.845, 0.1684, 0.9617], ["Zn", 0.1881, 0.004, 0.645], ["Dy", 0.9206, 0.4655, 0.7226], ["O", 0.3986, 0.8769, 0.7013], ["O", 0.8336, 0.2912, 0.8151], ["O", 0.3233, 0.6745, 0.6296], ["O", 0.3046, 0.2004, 0.7936], ["O", 0.4918, 0.4053, 0.6902], ["O", 0.0675, 0.5683, 0.9046], ["O", 0.2209, 0.9947, 0.6854], ["Dy", 0.999, 0.3413, 0.9366], ["O", 0.8517, 0.7718, 0.8551], ["O", 0.1813, 0.2271, 0.6798], ["O", 0.4912, 0.5243, 0.7909], ["O", 0.837, 0.8805, 0.7914], ["Zn", 0.513, 0.2038, 0.9421], ["O", 0.6601, 0.668, 0.7374], ["Dy", 0.8283, 0.3174, 0.658], ["O", 0.3153, 0.6214, 0.8075], ["Zn", 0.1873, 0.5127, 0.65], ["Dy", 0.2446, 0.4428, 0.7736], ["Dy", 0.8654, 0.2198, 0.7745], ["O", 0.8269, 0.4975, 0.6828], ["Zn", 0.2625, 0.6229, 0.9032], ["O", 0.7507, 0.5723, 0.9056], ["O", 0.0076, 0.9997, 0.6331], ["Zn", 0.4503, 0.1874, 0.7732], ["Zn", 0.3547, 0.5134, 0.9463], ["O", 0.0997, 0.9089, 0.8086], ["O", 0.2852, 0.3456, 0.7352], ["O", 0.6441, 0.0591, 0.8541], ["Zn", 0.7757, 0.4276, 0.8145], ["Zn", 0.6669, 0.5088, 0.9442], ["O", 0.8867, 0.7986, 0.6857], ["O", 0.0774, 0.2487, 0.7953], ["O", 0.9928, 0.9811, 0.9621], ["O", 0.0087, 0.5114, 0.6354], ["Dy", 0.4364, 0.8798, 0.8599], ["O", 0.3846, 0.9922, 0.8286], ["Zn", 0.1772, 0.553, 0.8373], ["Dy", 0.3272, 0.3203, 0.8866], ["Zn", 0.9029, 0.7738, 0.8137], ["Dy", 0.9787, 0.6625, 0.871], ["Dy", 0.6542, 0.6804, 0.8821], ["O", 0.516, 0.0232, 0.9569], ["O", 0.8338, 0.6778, 0.9617], ["O", 0.6574, 0.83, 0.6356], ["O", 0.9163, 0.0885, 0.8493], ["O", 0.6395, 0.0013, 0.7941], ["O", 0.3453, 0.1668, 0.9616], ["Zn", 0.268, 0.075, 0.8271], ["Dy", 0.3337, 0.2101, 0.7074], ["O", 0.4903, 0.4663, 0.8525], ["O", 0.6194, 0.1815, 0.6789], ["O", 0.9303, 0.0953, 0.7491], ["O", 0.1499, 0.826, 0.6318], ["O", 0.8502, 0.169, 0.6323], ["Zn", 0.6581, 0.3867, 0.8851], ["Dy", 0.4693, 0.8141, 0.7697], ["O", 0.1373, 0.157, 0.9081], ["O", 0.8133, 0.5931, 0.7957], ["O", 0.8361, 0.2084, 0.906], ["O", 0.1826, 0.84, 0.9598], ["Dy", 0.4701, 0.8221, 0.6573], ["O", 0.2988, 0.8531, 0.7697], ["Zn", 0.4665, 0.365, 0.8155], ["O", 0.3304, 0.6693, 0.9599], ["Dy", 0.8001, 0.8957, 0.7269], ["O", 0.6227, 0.9167, 0.7352], ["O", 0.7788, 0.8803, 0.9059], ["O", 0.9061, 0.0563, 0.6909], ["Dy", 0.4559, 0.5485, 0.7161], ["O", 0.6658, 0.3398, 0.631], ["O", 0.177, 0.3548, 0.9599], ["Dy", 0.9901, 0.9907, 0.8802], ["Zn", 0.321, 0.3369, 0.6491], ["Zn", 0.3577, 0.8418, 0.9445], ["O", 0.3481, 0.6268, 0.7442], ["Zn", 0.2717, 0.6706, 0.7099], ["Dy", 0.5932, 0.087, 0.7184], ["Zn", 0.5053, 0.1557, 0.6466], ["O", 0.8085, 0.4415, 0.8596], ["O", 0.4891, 0.271, 0.9036], ["O", 0.4261, 0.1181, 0.7368], ["Dy", 0.0041, 0.6923, 0.6645], ["Dy", 0.8606, 0.2575, 0.8612], ["Dy", 0.6972, 0.0208, 0.9318], ["Zn", 0.0433, 0.987, 0.6933], ["Dy", 0.1685, 0.0266, 0.9379], ["O", 0.2041, 0.1584, 0.8537], ["Dy", 0.0019, 0.6672, 0.9384], ["Zn", 0.4621, 0.5981, 0.8267], ["O", 0.4855, 0.9885, 0.631], ["Zn", 0.8188, 0.8349, 0.9452], ["O", 0.9871, 0.3701, 0.6912], ["O", 0.1691, 0.7188, 0.8447], ["O", 0.4861, 0.4871, 0.632], ["O", 0.5124, 0.5109, 0.9612], ["O", 0.3468, 0.1766, 0.6323]]}, "structure_after_r2scan": {"lattice_angstrom": [[9.567, 5.524, 0.0], [-9.567, 5.524, 0.0], [0.0, 0.0, 47.302]], "sites_fractional": [["Ga", 0.0048, 0.5027, 0.5955], ["Ga", 0.1671, 0.8307, 0.5931], ["Ga", 0.0001, 0.9976, 0.5922], ["Ga", 0.1706, 0.3371, 0.5926], ["Ga", 0.3352, 0.6698, 0.5916], ["Ga", 0.3367, 0.168, 0.5927], ["Ga", 0.5034, 0.504, 0.593], ["Ga", 0.6655, 0.8332, 0.5945], ["Ga", 0.5, 0.9989, 0.5921], ["Ga", 0.6683, 0.3366, 0.5932], ["Ga", 0.8355, 0.6661, 0.5925], ["Ga", 0.8376, 0.1658, 0.5934], ["N", 0.1659, 0.6654, 0.5792], ["N", 0.333, 0.0004, 0.5794], ["N", 0.1686, 0.1677, 0.5802], ["N", 0.3361, 0.5021, 0.5792], ["N", 0.5033, 0.8349, 0.5789], ["N", 0.5015, 0.3346, 0.5795], ["N", 0.6695, 0.6696, 0.5797], ["N", 0.8334, 0.9981, 0.5798], ["N", 0.67, 0.1687, 0.5804], ["N", 0.8376, 0.4996, 0.5802], ["N", 0.0013, 0.833, 0.579], ["N", 0.0033, 0.3363, 0.5802], ["Ga", 0.1657, 0.666, 0.5383], ["Ga", 0.3329, 0.9998, 0.5383], ["Ga", 0.167, 0.1669, 0.5384], ["Ga", 0.3339, 0.5003, 0.5382], ["Ga", 0.501, 0.8336, 0.5381], ["Ga", 0.5003, 0.3336, 0.5383], ["Ga", 0.6671, 0.6676, 0.5386], ["Ga", 0.8327, 0.9993, 0.5385], ["Ga", 0.6674, 0.1672, 0.5388], ["Ga", 0.8346, 0.5, 0.5387], ["Ga", 0.0001, 0.8331, 0.5382], ["Ga", 0.0004, 0.3345, 0.5388], ["N", 0.0, 0.5, 0.5247], ["N", 0.1667, 0.8333, 0.5247], ["N", 0.0, 0.0, 0.5247], ["N", 0.1667, 0.3333, 0.5247], ["N", 0.3333, 0.6667, 0.5247], ["N", 0.3333, 0.1667, 0.5247], ["N", 0.5, 0.5, 0.5247], ["N", 0.6667, 0.8333, 0.5247], ["N", 0.5, 0.0, 0.5247], ["N", 0.6667, 0.3333, 0.5247], ["N", 0.8333, 0.6667, 0.5247], ["N", 0.8333, 0.1667, 0.5247], ["Ga", 0.0, 0.5, 0.4833], ["Ga", 0.1667, 0.8333, 0.4833], ["Ga", 0.0, 0.0, 0.4833], ["Ga", 0.1667, 0.3333, 0.4833], ["Ga", 0.3333, 0.6667, 0.4833], ["Ga", 0.3333, 0.1667, 0.4833], ["Ga", 0.5, 0.5, 0.4833], ["Ga", 0.6667, 0.8333, 0.4833], ["Ga", 0.5, 0.0, 0.4833], ["Ga", 0.6667, 0.3333, 0.4833], ["Ga", 0.8333, 0.6667, 0.4833], ["Ga", 0.8333, 0.1667, 0.4833], ["N", 0.1667, 0.6667, 0.4698], ["N", 0.3333, 1.0, 0.4698], ["N", 0.1667, 0.1667, 0.4698], ["N", 0.3333, 0.5, 0.4698], ["N", 0.5, 0.8333, 0.4698], ["N", 0.5, 0.3333, 0.4698], ["N", 0.6667, 0.6667, 0.4698], ["N", 0.8333, 1.0, 0.4698], ["N", 0.6667, 0.1667, 0.4698], ["N", 0.8333, 0.5, 0.4698], ["N", 0.0, 0.8333, 0.4698], ["N", 1.0, 0.3333, 0.4698], ["Ga", 0.1667, 0.6667, 0.4284], ["Ga", 0.3333, 1.0, 0.4284], ["Ga", 0.1667, 0.1667, 0.4284], ["Ga", 0.3333, 0.5, 0.4284], ["Ga", 0.5, 0.8333, 0.4284], ["Ga", 0.5, 0.3333, 0.4284], ["Ga", 0.6667, 0.6667, 0.4284], ["Ga", 0.8333, 1.0, 0.4284], ["Ga", 0.6667, 0.1667, 0.4284], ["Ga", 0.8333, 0.5, 0.4284], ["Ga", 0.0, 0.8333, 0.4284], ["Ga", 1.0, 0.3333, 0.4284], ["N", 0.0, 0.5, 0.4149], ["N", 0.1667, 0.8333, 0.4149], ["N", 0.0, 0.0, 0.4149], ["N", 0.1667, 0.3333, 0.4149], ["N", 0.3333, 0.6667, 0.4149], ["N", 0.3333, 0.1667, 0.4149], ["N", 0.5, 0.5, 0.4149], ["N", 0.6667, 0.8333, 0.4149], ["N", 0.5, 0.0, 0.4149], ["N", 0.6667, 0.3333, 0.4149], ["N", 0.8333, 0.6667, 0.4149], ["N", 0.8333, 0.1667, 0.4149], ["Ga", 0.0, 0.5, 0.3735], ["Ga", 0.1667, 0.8333, 0.3735], ["Ga", 0.0, 0.0, 0.3735], ["Ga", 0.1667, 0.3333, 0.3735], ["Ga", 0.3333, 0.6667, 0.3735], ["Ga", 0.3333, 0.1667, 0.3735], ["Ga", 0.5, 0.5, 0.3735], ["Ga", 0.6667, 0.8333, 0.3735], ["Ga", 0.5, 0.0, 0.3735], ["Ga", 0.6667, 0.3333, 0.3735], ["Ga", 0.8333, 0.6667, 0.3735], ["Ga", 0.8333, 0.1667, 0.3735], ["N", 0.1667, 0.6667, 0.36], ["N", 0.3333, 1.0, 0.36], ["N", 0.1667, 0.1667, 0.36], ["N", 0.3333, 0.5, 0.36], ["N", 0.5, 0.8333, 0.36], ["N", 0.5, 0.3333, 0.36], ["N", 0.6667, 0.6667, 0.36], ["N", 0.8333, 1.0, 0.36], ["N", 0.6667, 0.1667, 0.36], ["N", 0.8333, 0.5, 0.36], ["N", 0.0, 0.8333, 0.36], ["N", 1.0, 0.3333, 0.36], ["H", 0.3333, 1.0, 0.3384], ["H", 0.1667, 0.1667, 0.3384], ["H", 0.3333, 0.5, 0.3384], ["H", 0.5, 0.8333, 0.3384], ["H", 0.6667, 0.6667, 0.3384], ["H", 0.6667, 0.1667, 0.3384], ["H", 0.8333, 0.5, 0.3384], ["H", 0.0, 0.8333, 0.3384], ["H", 1.0, 0.3333, 0.3384], ["Ga", 0.9983, 0.4957, 0.0002], ["Ga", 0.1687, 0.8341, 0.0002], ["Ga", 0.9961, 0.998, 0.0009], ["Ga", 0.1688, 0.3342, 0.9996], ["Ga", 0.3313, 0.6663, 0.9996], ["Ga", 0.3331, 0.168, 0.0006], ["Ga", 0.5019, 0.5013, 0.9999], ["Ga", 0.6633, 0.8341, 0.0009], ["Ga", 0.5011, 0.0034, 0.9985], ["Ga", 0.6672, 0.3339, 0.9986], ["Ga", 0.8326, 0.6668, 0.0012], ["Ga", 0.8336, 0.1647, 0.001], ["N", 0.1643, 0.6655, 0.0133], ["N", 0.3346, 0.0, 0.0132], ["N", 0.1648, 0.1658, 0.0134], ["N", 0.3351, 0.5016, 0.0134], ["N", 0.4965, 0.8356, 0.0131], ["N", 0.501, 0.3341, 0.0134], ["N", 0.6672, 0.6684, 0.0138], ["N", 0.8319, 0.9987, 0.0147], ["N", 0.6661, 0.1675, 0.0128], ["N", 0.8323, 0.4992, 0.0133], ["N", 0.0016, 0.8323, 0.0137], ["N", 0.0011, 0.3319, 0.0138], ["Ga", 0.1664, 0.6665, 0.0546], ["Ga", 0.334, 0.9999, 0.0546], ["Ga", 0.1664, 0.1669, 0.0547], ["Ga", 0.3336, 0.5003, 0.0546], ["Ga", 0.4993, 0.834, 0.0545], ["Ga", 0.5006, 0.3337, 0.0546], ["Ga", 0.6666, 0.6669, 0.055], ["Ga", 0.8333, 0.9999, 0.0553], ["Ga", 0.6661, 0.1667, 0.0544], ["Ga", 0.8329, 0.4995, 0.0547], ["Ga", 0.0005, 0.8332, 0.055], ["Ga", 0.0005, 0.3333, 0.0549], ["N", 0.0, 0.5, 0.0684], ["N", 0.1667, 0.8333, 0.0684], ["N", 0.0, 0.0, 0.0684], ["N", 0.1667, 0.3333, 0.0684], ["N", 0.3333, 0.6667, 0.0684], ["N", 0.3333, 0.1667, 0.0684], ["N", 0.5, 0.5, 0.0684], ["N", 0.6667, 0.8333, 0.0684], ["N", 0.5, 0.0, 0.0684], ["N", 0.6667, 0.3333, 0.0684], ["N", 0.8333, 0.6667, 0.0684], ["N", 0.8333, 0.1667, 0.0684], ["Ga", 0.0, 0.5, 0.1098], ["Ga", 0.1667, 0.8333, 0.1098], ["Ga", 0.0, 0.0, 0.1098], ["Ga", 0.1667, 0.3333, 0.1098], ["Ga", 0.3333, 0.6667, 0.1098], ["Ga", 0.3333, 0.1667, 0.1098], ["Ga", 0.5, 0.5, 0.1098], ["Ga", 0.6667, 0.8333, 0.1098], ["Ga", 0.5, 0.0, 0.1098], ["Ga", 0.6667, 0.3333, 0.1098], ["Ga", 0.8333, 0.6667, 0.1098], ["Ga", 0.8333, 0.1667, 0.1098], ["N", 0.1667, 0.6667, 0.1233], ["N", 0.3333, 1.0, 0.1233], ["N", 0.1667, 0.1667, 0.1233], ["N", 0.3333, 0.5, 0.1233], ["N", 0.5, 0.8333, 0.1233], ["N", 0.5, 0.3333, 0.1233], ["N", 0.6667, 0.6667, 0.1233], ["N", 0.8333, 1.0, 0.1233], ["N", 0.6667, 0.1667, 0.1233], ["N", 0.8333, 0.5, 0.1233], ["N", 0.0, 0.8333, 0.1233], ["N", 1.0, 0.3333, 0.1233], ["Ga", 0.1667, 0.6667, 0.1647], ["Ga", 0.3333, 1.0, 0.1647], ["Ga", 0.1667, 0.1667, 0.1647], ["Ga", 0.3333, 0.5, 0.1647], ["Ga", 0.5, 0.8333, 0.1647], ["Ga", 0.5, 0.3333, 0.1647], ["Ga", 0.6667, 0.6667, 0.1647], ["Ga", 0.8333, 1.0, 0.1647], ["Ga", 0.6667, 0.1667, 0.1647], ["Ga", 0.8333, 0.5, 0.1647], ["Ga", 0.0, 0.8333, 0.1647], ["Ga", 1.0, 0.3333, 0.1647], ["N", 0.0, 0.5, 0.1783], ["N", 0.1667, 0.8333, 0.1783], ["N", 0.0, 0.0, 0.1783], ["N", 0.1667, 0.3333, 0.1783], ["N", 0.3333, 0.6667, 0.1783], ["N", 0.3333, 0.1667, 0.1783], ["N", 0.5, 0.5, 0.1783], ["N", 0.6667, 0.8333, 0.1783], ["N", 0.5, 0.0, 0.1783], ["N", 0.6667, 0.3333, 0.1783], ["N", 0.8333, 0.6667, 0.1783], ["N", 0.8333, 0.1667, 0.1783], ["Ga", 0.0, 0.5, 0.2196], ["Ga", 0.1667, 0.8333, 0.2196], ["Ga", 0.0, 0.0, 0.2196], ["Ga", 0.1667, 0.3333, 0.2196], ["Ga", 0.3333, 0.6667, 0.2196], ["Ga", 0.3333, 0.1667, 0.2196], ["Ga", 0.5, 0.5, 0.2196], ["Ga", 0.6667, 0.8333, 0.2196], ["Ga", 0.5, 0.0, 0.2196], ["Ga", 0.6667, 0.3333, 0.2196], ["Ga", 0.8333, 0.6667, 0.2196], ["Ga", 0.8333, 0.1667, 0.2196], ["N", 0.1667, 0.6667, 0.2332], ["N", 0.3333, 1.0, 0.2332], ["N", 0.1667, 0.1667, 0.2332], ["N", 0.3333, 0.5, 0.2332], ["N", 0.5, 0.8333, 0.2332], ["N", 0.5, 0.3333, 0.2332], ["N", 0.6667, 0.6667, 0.2332], ["N", 0.8333, 1.0, 0.2332], ["N", 0.6667, 0.1667, 0.2332], ["N", 0.8333, 0.5, 0.2332], ["N", 0.0, 0.8333, 0.2332], ["N", 1.0, 0.3333, 0.2332], ["H", 0.3333, 1.0, 0.2547], ["H", 0.1667, 0.1667, 0.2547], ["H", 0.3333, 0.5, 0.2547], ["H", 0.5, 0.8333, 0.2547], ["H", 0.6667, 0.6667, 0.2547], ["H", 0.6667, 0.1667, 0.2547], ["H", 0.8333, 0.5, 0.2547], ["H", 0.0, 0.8333, 0.2547], ["H", 1.0, 0.3333, 0.2547], ["O", 0.365, 0.8092, 0.9029], ["Zn", 0.0184, 0.1672, 0.6487], ["O", 0.5495, 0.2501, 0.8055], ["O", 0.0975, 0.9965, 0.7361], ["Dy", 0.6665, 0.5135, 0.6609], ["Dy", 0.0093, 0.2064, 0.7182], ["Zn", 0.641, 0.5934, 0.7758], ["O", 0.9885, 0.4832, 0.9612], ["Dy", 0.7151, 0.8822, 0.8277], ["O", 0.7455, 0.2586, 0.7434], ["O", 0.1822, 0.3434, 0.6327], ["Zn", 0.5884, 0.113, 0.822], ["O", 0.0139, 0.83, 0.9045], ["Zn", 0.0675, 0.2183, 0.8368], ["O", 0.8323, 0.6609, 0.6314], ["O", 0.5272, 0.7365, 0.8531], ["Zn", 0.8227, 0.833, 0.6472], ["Dy", 0.2118, 0.8757, 0.7273], ["Dy", 0.0692, 0.0542, 0.7787], ["Zn", 0.1587, 0.7968, 0.8089], ["O", 0.0342, 0.3879, 0.7521], ["O", 0.6644, 0.8481, 0.9626], ["O", 0.661, 0.3372, 0.9592], ["O", 0.3564, 0.5235, 0.904], ["O", 0.3364, 0.5891, 0.6824], ["O", 0.0809, 0.3726, 0.8594], ["O", 0.0921, 0.6628, 0.7092], ["O", 0.8366, 0.1596, 0.9623], ["Zn", 0.1765, 0.9964, 0.646], ["Dy", 0.9118, 0.4522, 0.7226], ["O", 0.3923, 0.871, 0.7023], ["O", 0.7984, 0.2609, 0.8176], ["O", 0.3333, 0.6805, 0.6298], ["O", 0.2834, 0.1765, 0.7967], ["O", 0.4503, 0.3737, 0.6861], ["O", 0.0437, 0.5603, 0.9015], ["O", 0.171, 0.9521, 0.6859], ["Dy", 0.9967, 0.3149, 0.9368], ["O", 0.8072, 0.7585, 0.8544], ["O", 0.119, 0.1739, 0.6827], ["O", 0.4552, 0.496, 0.7943], ["O", 0.7626, 0.811, 0.7886], ["Zn", 0.4927, 0.1945, 0.9423], ["O", 0.6222, 0.634, 0.7369], ["Dy", 0.8206, 0.306, 0.6584], ["O", 0.2776, 0.5967, 0.8106], ["Zn", 0.1964, 0.5159, 0.6494], ["Dy", 0.2309, 0.428, 0.7747], ["Dy", 0.8641, 0.2284, 0.7769], ["O", 0.8255, 0.4849, 0.6828], ["Zn", 0.2369, 0.6076, 0.9009], ["O", 0.7132, 0.5497, 0.9038], ["O", 0.002, 0.9934, 0.632], ["Zn", 0.421, 0.1592, 0.7746], ["Zn", 0.3483, 0.5126, 0.9467], ["O", 0.0497, 0.8987, 0.8097], ["O", 0.2536, 0.3164, 0.7358], ["O", 0.6074, 0.0816, 0.8635], ["Zn", 0.7488, 0.4072, 0.817], ["Zn", 0.6583, 0.4982, 0.9438], ["O", 0.858, 0.7551, 0.6812], ["O", 0.0679, 0.2457, 0.7976], ["O", 0.9825, 0.9715, 0.9623], ["O", 0.0139, 0.5052, 0.636], ["Dy", 0.4341, 0.8811, 0.8596], ["O", 0.3131, 0.9386, 0.8336], ["Zn", 0.1185, 0.5274, 0.8368], ["Dy", 0.2904, 0.3022, 0.8878], ["Zn", 0.8695, 0.7364, 0.8128], ["Dy", 0.9171, 0.6408, 0.8726], ["Dy", 0.6002, 0.6552, 0.8877], ["O", 0.5043, 0.0146, 0.9571], ["O", 0.8286, 0.6647, 0.9609], ["O", 0.6589, 0.833, 0.6343], ["O", 0.8734, 0.0669, 0.8487], ["O", 0.5551, 0.9275, 0.812], ["O", 0.3261, 0.1538, 0.9621], ["Zn", 0.2267, 0.047, 0.8317], ["Dy", 0.2882, 0.1764, 0.7064], ["O", 0.459, 0.4347, 0.8546], ["O", 0.6173, 0.1562, 0.6791], ["O", 0.9019, 0.0742, 0.7581], ["O", 0.152, 0.824, 0.6315], ["O", 0.8628, 0.1713, 0.6319], ["Zn", 0.6038, 0.3617, 0.8827], ["Dy", 0.4104, 0.7881, 0.778], ["O", 0.1029, 0.1502, 0.9111], ["O", 0.7757, 0.5592, 0.7952], ["O", 0.8434, 0.1699, 0.9059], ["O", 0.1747, 0.8338, 0.9593], ["Dy", 0.4796, 0.8314, 0.6575], ["O", 0.2449, 0.8313, 0.7718], ["Zn", 0.4418, 0.3389, 0.8178], ["O", 0.3246, 0.666, 0.9605], ["Dy", 0.7405, 0.8688, 0.7414], ["O", 0.5846, 0.921, 0.7497], ["O", 0.7417, 0.8574, 0.908], ["O", 0.8401, 0.9954, 0.7037], ["Dy", 0.4225, 0.517, 0.716], ["O", 0.6632, 0.3416, 0.6328], ["O", 0.1772, 0.3476, 0.9607], ["Dy", 0.9456, 0.9835, 0.8841], ["Zn", 0.3474, 0.3469, 0.6488], ["Zn", 0.3488, 0.8343, 0.9435], ["O", 0.3345, 0.6145, 0.7462], ["Zn", 0.2727, 0.6684, 0.711], ["Dy", 0.5766, 0.0767, 0.7211], ["Zn", 0.5059, 0.1561, 0.6478], ["O", 0.764, 0.4142, 0.8603], ["O", 0.4442, 0.2464, 0.9046], ["O", 0.4029, 0.1041, 0.7367], ["Dy", 0.0088, 0.687, 0.6642], ["Dy", 0.8329, 0.2457, 0.8648], ["Dy", 0.6838, 0.0087, 0.9336], ["Zn", 0.9824, 0.9386, 0.6974], ["Dy", 0.1531, 0.0163, 0.9368], ["O", 0.1621, 0.1348, 0.8567], ["Dy", 0.0015, 0.6571, 0.9385], ["Zn", 0.4218, 0.5683, 0.8302], ["O", 0.4895, 0.991, 0.6306], ["Zn", 0.8074, 0.8206, 0.946], ["O", 0.9599, 0.3357, 0.6936], ["O", 0.0434, 0.6476, 0.8356], ["O", 0.5074, 0.5008, 0.6315], ["O", 0.5081, 0.5098, 0.9609], ["O", 0.3417, 0.1695, 0.6337]]}, "definitions": "The barrier for holes is the channel's valence edge less the insulator's, and that for electrons is the insulator's conduction edge less the channel's. By our own rule, the glass's valence edge passes over one filled level for every 20 anions, which in oxides usually puts it 0.2 to 0.7 eV under the highest, and with nitrogen can put it further. Its conduction edge passes over up to as many empty levels that are spread over fewer than ten atoms.", "run_times": ["r²SCAN and HSE06 on the channel's crystal in our DFT code (4 atoms): 11 s on 16 vCPUs (Intel Xeon).", "melt, quench and vibrations of the glass with PET-MAD, 6 runs (117 atoms): 1,708 to 1,811 s each on 4 vCPUs (AMD EPYC).", "r²SCAN relaxation of the glass in our DFT code, 6 runs (117 atoms): 115 to 1,409 s each on 16 vCPUs (AMD EPYC).", "levels of the glass in our DFT code, once with HSE06 and twice with dielectric-dependent PBE0, 6 runs (117 atoms): 348 to 911 s each on 16 vCPUs (AMD EPYC, Intel Xeon).", "melt and quench of the insulator on the channel with PET-MAD, 10 runs (294 atoms): 773 to 1,813 s each on 16 vCPUs (AMD EPYC, Intel Xeon).", "r²SCAN relaxation of the stack in our DFT code, 10 runs (384 atoms): 349 to 918 s each on 16 vCPUs (AMD EPYC)."]}